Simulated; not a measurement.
{"formula": "NiRh4Pt3", "space_group": "I4/mmm", "property": "magnetic moments under pressure", "method": {"name": "r²SCAN, from cells of slightly less and more volume with the shape and atoms relaxed, at 0 K", "program": "dft", "known_error": "In our tests of r²SCAN on three strongly magnetic metals, the net moment's fall with pressure was within 12% of the measured one in two of them, but three times too small in YFe₂, and in 29 crystals whose d ln m/d ln V was 1 or more, another meta-GGA found no magnetic order in half, and typically differed by a factor of two in the rest."}, "notes": ["The values leave out spin–orbit coupling.", "The remaining notes are on the crystal's structure and ground state.", "r²SCAN can give a metal moments that are too large, or that the real one lacks, and can choose the wrong order."], "structure": {"cell": {"a": 3.819, "c": 15.411}, "sites": [["Ni", "2a", 0, 0, 0], ["Rh", "8g", 0, 0.5, 0.1212], ["Pt", "2b", 0, 0, 0.5], ["Pt", "4e", 0, 0, 0.2507]], "relaxed_in": "r²SCAN", "starting_structure": "a calculated one from the Alexandria database"}, "values": {"log_moment_slope_with_log_volume": 3.4, "hydrostatic_bulk_modulus_GPa": 255}, "ground_state": {"method": "r²SCAN", "program": "dft", "energy_above_hull_meV_per_atom": 33, "magnetic_order": "ferromagnetic"}, "notes_on_the_results": {"notes": ["With 2% less and more volume (steps of 0.02 in ln V), and the shape and atoms relaxed, in the same magnetic order, the pressure changes by +5.39 and −4.81 GPa, which is a bulk modulus of 255 GPa. Each 1% of volume changes a by 0.32% and c by 0.36%.", "The integral of the spin density's size, which is 0.56 μB per atom, changes by −6.37% when squeezed and by +7.25% when stretched, so d ln m/d ln V is 3.40. The net moment changes by −0.254 and +0.289 μB per formula unit."]}, "run_times": {"this_property": ["r²SCAN relaxation in a fixed cell, 5 runs (8 atoms, 800 k-points, spin-polarised): from 11 s (1 step) to 20 s (3 steps) on 16 vCPUs, summing to 77 s."]}}